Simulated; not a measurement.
{"formula": "Ra2MnWO6", "space_group": "Fm-3m", "property": "magnetic ground state among collinear orders", "method": {"name": "r²SCAN+U (U = 1.7 eV on Mn and 3 eV on W)", "program": "dft", "known_error": "On oxides and halides with a U in our tests, it told rightly whether a magnet has a net moment or is an antiferromagnet in 158 of 184, missed measured ordered moments by 0.3 μB on average, and gave an order to 10 of 11 that really have none."}, "notes": ["The moments are spins alone, and a site's is that within a sphere whose radius is about 0.4 of its atom's shortest bond.", "The values with spin–orbit coupling rest on a further run, with no atom moved and the spins started along c. All the others leave it out.", "Nearly all the compounds of Ra from which the hull is built are copies of like elements' compounds, so a missing competing phase is likelier than usual.", "In our tests on oxides of divalent Mn or Ni, the gap in r²SCAN with a U was mostly too narrow, by up to 1.8 eV."], "caution": "Some of these results are doubtful; see the notes after them.", "structure": {"cell": {"a": 8.335}, "sites": [["Ra", "8c", 0.25, 0.25, 0.25], ["Mn", "4a", 0, 0, 0], ["W", "4b", 0.5, 0.5, 0.5], ["O", "24e", 0.2677, 0, 0]], "relaxed_in": "r²SCAN+U (U = 1.7 eV on Mn and 3 eV on W)", "starting_structure": "a guess, made by putting other elements into another crystal's structure, with its cell estimated from like compounds, by learned potentials and a fit to DFT's volumes"}, "values": {"magnetic_order": "antiferromagnetic", "kind_of_order_is_decided_in_this_method": true, "net_moment_μB_per_formula_unit": 0.0, "site_moments_μB": {"Mn": [4.3, -4.3]}, "with_spin_orbit": {"sizes_of_spin_moments_μB": {"Mn": 4.3}}, "without_it_on_the_same_k_points": {"sizes_of_spin_moments_μB": {"Mn": 4.3}}, "list_of_orders": [{"order": "the ground state's order (spins opposed in half of the Mn–Mn pairs at 5.89 Å)", "energy_meV_per_magnetic_atom": -6.0}, {"order": "spins opposed in 2/3 of the Mn–Mn pairs at 5.89 Å", "energy_meV_per_magnetic_atom": -4.3}, {"order": "parallel spins", "energy_meV_per_magnetic_atom": 0}]}, "ground_state": {"method": "r²SCAN+U", "program": "dft", "energy_above_hull_meV_per_atom": 0}, "notes_on_the_results": {"notes": ["By their coarse meshes of k-points, the list's energies can be several meV off.", "Spins are opposed in half of the Mn–Mn pairs at 5.89 Å and in all at 8.34 Å. The spins form alternating (111) layers, 4.8 Å apart.", "This is the lowest state found from three collinear starts. The list's distances and energies, per Mn, are from rougher runs with fewer k-points, on the structure relaxed from parallel spins. With the full k-points, and relaxed only where that promised a gain, this state lies 6.0 meV per Mn below parallel spins. Relaxing this order promised next to no gain, so its structure is the one to which the parallel start relaxed. In rougher runs, whose k-points may differ, another magnetic order lies only 1.7 meV per Mn above the one that is given, and has a gap in r²SCAN+U that is about 0.5 eV narrower."]}}